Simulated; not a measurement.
{"formula": "Ba4ZnTiTa2O12", "space_group": "I4_1/amd", "property": "orbital make-up of the electronic states", "method": {"name": "r²SCAN, with Löwdin's projections of the states", "program": "our DFT code", "known_error": "In our tests on 61 crystals, our DFT code and VASP agreed within 0.05 eV on a centre and 1 point on a share nine times in ten, but another choice of orbitals often changes a share by 10 to 60% of itself, and typically moves a centre by 0.1 eV, or by 0.3 for an early metal's d and 0.7 for a metal's p."}, "notes": ["Our DFT code projects the states on free atoms' orbitals, made orthogonal by Löwdin's method, and our own script averages over energy, so counts and shares are approximate.", "A shell's centre is the mean energy of the middle 80% of its filled states, over all its element's atoms, and its marks are the means around their 10% and 90% points. Its count includes its share of the bonds, so a formally empty shell has one too.", "What a shell has below the lowest energy that is counted, as in the 2s bands of N, O and F, is left out, so its count can be short.", "In our tests against measurement (in arXiv:1505.05245 and arXiv:2007.11150), r²SCAN put the d states of Zn and Cd 1.6 to 3.2 eV too high.", "Energies are from the valence-band top, and states are counted down to −12 eV, or −17 for Ba 5p and Zn 3d. A shell may have gaps between its marks, so its centre is a mean and needn't be a level. Weight in a distant band can pull a mark far out, and the centre too.", "The shares of the highest filled and the lowest empty state are means over any states that are degenerate with them. Those within 0.3 eV can differ, since a flatter band nearby can outweigh that state.", "The rest of the states lies in shells that aren't named, such as most elements' outer s, or in no orbital, as between the atoms. Most metals' empty p shells aren't projected on, so their neighbours' counts and shares take in part of that weight.", "The empty d shell of Ba is projected on for the shares, and not for the counts.", "The d shell of Ba is wide enough to take in part of the neighbours' states, so its weight in the filled states can be too high.", "These states are calculated without spin–orbit coupling, which would split Ba 5p and Ta 5d.", "The remaining notes are on the crystal's structure and ground state.", "The gap in r²SCAN is typically 20 to 30% too narrow, by our tests."], "caution": "The crystal's structure or ground state is in some doubt; see the notes after the results.", "values": {"filled_shells": {"Ba 5p": {"electrons_per_atom": 5.9, "centre_eV": -10.58, "lower_mark_eV": -10.9, "upper_mark_eV": -9.0}, "Zn 3d": {"electrons_per_atom": 9.9, "centre_eV": -4.36, "lower_mark_eV": -5.2, "upper_mark_eV": -2.1}, "Ti 3d": {"electrons_per_atom": 2.0, "centre_eV": -3.4, "lower_mark_eV": -4.8, "upper_mark_eV": -1.8}, "Ta 5d": {"electrons_per_atom": 2.4, "centre_eV": -3.66, "lower_mark_eV": -5.8, "upper_mark_eV": -2.3}, "O 2p": {"electrons_per_atom": 5.1, "centre_eV": -2.3, "lower_mark_eV": -4.6, "upper_mark_eV": -0.8}}, "shares_within_0.3_eV_of_the_valence_band_top_percent": {"O 2p": 82, "Zn 3d": 14, "Ta 5d": 1, "the rest": 3}, "shares_within_0.3_eV_of_the_conduction_band_bottom_percent": {"Ti 3d": 67, "Ta 5d": 17, "O 2p": 12, "Ba 5d": 3, "the rest": 1}, "shares_of_the_highest_filled_state_percent": {"O 2p": 82, "Zn 3d": 15, "the rest": 2}, "shares_of_the_lowest_empty_state_percent": {"Ti 3d": 64, "Ta 5d": 20, "O 2p": 10, "Ba 5d": 5, "the rest": 1}}, "structure": {"origin_choice": 2, "cell": {"a": 8.112, "c": 16.376}, "sites": [["Ba", "16f", 0.2432, 0, 0], ["Zn", "4a", 0, 0.75, 0.125], ["Ti", "4b", 0, 0.25, 0.375], ["Ta", "8e", 0, 0.25, 0.1264], ["O", "8e", 0, 0.25, 0.0091], ["O", "8e", 0, 0.25, 0.2548], ["O", "16h", 0, 0.0021, 0.3783], ["O", "16h", 0, 0.0091, 0.1298]], "relaxed_in": "r²SCAN", "starting_structure": "a calculated one from the Alexandria database"}, "ground_state": {"method": "r²SCAN", "program": "our DFT code", "energy_above_hull_meV_per_atom": 8, "magnetic_order": "none"}, "notes_on_the_results": {"notes": ["The highest energy at which Ba 5p holds most of the states is −10.25 eV, and the next band begins 4.60 eV above that.", "The remaining notes are on the crystal's structure and ground state.", "Learned potentials relaxed some other structures of this formula and put them higher, and DFT didn't calculate them, so one may still be lower."]}, "run_times": {"this_property": ["Our DFT code, r²SCAN single point with density of states, 2 runs (40 atoms, 4×4×4 k-mesh, 8×8×8 k-mesh for the density of states): 78 to 81 s each on 16 vCPUs (AMD EPYC).", "Of these, the runs added for the analysis of the shells (methods run: r²SCAN) used 22 vCPU-minutes.", "Of these, the runs added for the analysis of the band edges (methods run: r²SCAN) used 21 vCPU-minutes.", "A calculation may also rest on runs that weren't added for it."]}}